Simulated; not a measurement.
{"formula": "Mg3ZnS4", "space_group": "P-43m", "property": "point defect", "of": {"defect": "Zn on S's site"}, "method": {"name": "DD-RSH-CAM supercell at one k-point, with the atoms held where r²SCAN left them after a search in PBEsol, and corrected for its size", "program": "VASP 6.6.1, with our DFT code for the band gap and the permittivities, and pydefect 0.10.1 for the correction"}, "notes": ["The remaining notes are on the crystal's structure and ground state.", "The gap in r²SCAN is typically 20 to 30% too narrow, by our tests."], "caution": "Some of these results are doubtful; see the notes after them.", "structure": {"cell": {"a": 5.594}, "sites": [["Mg", "3c", 0, 0.5, 0.5], ["Zn", "1a", 0, 0, 0], ["S", "4e", 0.2437, 0.2437, 0.2437]], "relaxed_in": "r²SCAN", "starting_structure": "a calculated one from the Alexandria database"}, "values": {"host_band_gap_eV": 5.1, "stable_charges": [4, 3, 2, 1, 0, -1], "transition_levels": [{"charges": "+4/+3", "above_valence_band_eV": 1.3, "below_conduction_band_eV": 3.81}, {"charges": "+3/+2", "above_valence_band_eV": 1.32, "below_conduction_band_eV": 3.78}, {"charges": "+2/+1", "above_valence_band_eV": 3.21, "below_conduction_band_eV": 1.89}, {"charges": "+1/0", "above_valence_band_eV": 3.54, "below_conduction_band_eV": 1.57}, {"charges": "0/-1", "above_valence_band_eV": 4.52, "below_conduction_band_eV": 0.59}]}, "ground_state": {"method": "r²SCAN", "program": "our DFT code", "energy_above_hull_meV_per_atom": 35, "magnetic_order": "none"}, "notes_on_the_results": {"notes": ["Charges from +4 to −4 were calculated, in a supercell of 48 atoms whose images lie 9.7 Å apart. There, at one mean-value k-point, away from Γ, VASP relaxed 32 defect structures with PBEsol, and then, with r²SCAN, the best at each charge that the defect held. A relaxation stops, often at its first step in the second functional, once it is predicted to gain under 4 meV more in the first or 8 meV in the second, and that gain is counted. One that runs out of steps may have up to 50 meV left. The size correction (after Kumagai and Oba) uses a static permittivity of 6.8.", "VASP then ran DD-RSH-CAM on eight of the defect's structures and on the perfect cell, with the atoms held. Those are the states that were stable in r²SCAN or might become so, and the hybrid hasn't tested any other charge. The valence-band top is the perfect cell's highest level, moved by r²SCAN's step from its k-point to the true top, and the gap of 5.1 eV is DD-RSH-CAM's by our DFT code. DD-RSH-CAM's share of exact exchange falls from 100% at short range to 24% at long range, which is the inverse of the crystal's electronic permittivity, and is half way between at 0.4 Å.", "As the Fermi level rises through the gap, the defect's charge goes from +4 to +3, then +2, then +1, then 0, then −1. (+4/+3) lies 1.30 eV above the valence-band top and 3.81 eV below the conduction-band bottom. (+3/+2) lies 1.32 eV above the valence-band top and 3.78 eV below the conduction-band bottom. (+2/+1) lies 3.21 eV above the valence-band top and 1.89 eV below the conduction-band bottom. (+1/0) lies 3.54 eV above the valence-band top and 1.57 eV below the conduction-band bottom. (0/−1) lies 4.52 eV above the valence-band top and 0.59 eV below the conduction-band bottom.", "Counting from the valence-band top, the study from r²SCAN's energies, in HSE06's gap of 4.1 eV, has (+4/+2) at 0.63 eV; (+2/+1) at 2.39 eV; (+1/0) at 2.75 eV; (0/−1) at 3.77 eV. That puts (+4/+2) 3.47 eV, (+2/+1) 1.71 eV, (+1/0) 1.35 eV and (0/−1) 0.33 eV below HSE06's conduction-band bottom.", "At a charge of −1, with one unpaired electron and 39% of the atoms' spin on one Zn, it has 1 Zn at 2.31 Å and 3 Mg at 2.51 to 2.66 Å, where S had 1 Zn at 2.36 Å and 3 Mg at 2.44 Å, and lies 0.6 Å off the site, and one Zn atom has moved 0.8 Å off its site. At a charge of 0, it has 1 Zn at 2.33 Å and 3 Mg at 2.63 to 2.76 Å, where S had 1 Zn at 2.36 Å and 3 Mg at 2.44 Å, and lies 0.5 Å off the site, and one Zn atom has moved 0.9 Å off its site. At a charge of +1, with one unpaired electron and 62% of the atoms' spin on two Zn, it has 1 Zn at 2.44 Å and 3 Mg at 2.83 to 2.96 Å, where S had 1 Zn at 2.36 Å and 3 Mg at 2.44 Å, and lies 0.4 Å off the site. At a charge of +2, it has 3 S at 2.58 Å and 3 Mg at 2.70 Å, where S had 1 Zn at 2.36 Å and 3 Mg at 2.44 Å (of which 1 Zn is now 5.08 Å away), and lies 2.1 Å off the site. At a charge of +3, with one unpaired electron and 40% of the atoms' spin on one Zn, it has 3 S at 2.39 Å, where S had 1 Zn at 2.36 Å and 3 Mg at 2.44 Å (of which 3 Mg are now 3.00 Å away and 1 Zn is now 5.44 Å away), and lies 2.4 Å off the site.", "At a charge of −4 at least one starting structure didn't settle, or rearranged the whole cell, and is left out.", "At a charge of +2 and +3 it has moved so far that it is really an interstitial beside a vacancy. Only the nearest neighbours are listed, so longer bonds may be left out.", "The charge +3 is stable by only 0.01 eV, which is within this method's error, so it may not be stable at all."], "on_the_method": {"known_error": "This sort of defect wasn't checked systematically, but donors' levels deeper than 0.1 eV were 0.4 eV from measured ones on average, and anion vacancies' 0.2 eV."}}, "run_times": {"this_property": ["Our DFT code, r²SCAN DFPT permittivity and Born charges with their ground state (8 atoms, 54 k-points, further k-points of its own for the field's response): 15 s on 4 vCPUs (AMD EPYC).", "Our DFT code, RPA@r²SCAN dielectric matrix at one q-point with its ground state (8 atoms, 4 k-points, 730 empty bands, 150 eV screening cutoff): 6 s on 16 vCPUs (AMD EPYC).", "Our DFT code, DD-RSH-CAM single point (8 atoms, 32 k-points): 12 s on 16 vCPUs (AMD EPYC).", "Our DFT code, r²SCAN single point (8 atoms, 54 k-points): 2 s on 4 vCPUs (AMD EPYC 9R45).", "Our DFT code, HSE06 single point (8 atoms, 32 k-points): 11 s on 16 vCPUs (AMD EPYC).", "Our DFT code, r²SCAN single point with band energies (8 atoms, 108 k-points, bands at 4 k-points): 6 s on 4 vCPUs (AMD EPYC).", "Our DFT code, r²SCAN DFPT Γ-point phonons, permittivity and Born charges with their ground state (8 atoms, 54 k-points, further k-points of its own for the field's response): 38 s on 4 vCPUs (AMD EPYC).", "pydefect, finite-size charge corrections, 43 runs: 2 to 3 s each on 4 vCPUs (AMD EPYC), summing to 1.8 min.", "Its runs, timed or not, include those on the perfect crystal, and the semilocal search for the defect's structures."]}}